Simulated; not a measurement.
{"material": "amorphous SiO₂/largely crystalline HfO₂ with an oxide layer of 75% Ba and 25% Tb", "family": "dipole layers between amorphous silica and largely crystalline hafnia", "design": {"dopant": "Tb", "codopant": "Ba", "share": 75}, "added_cations_1e14_per_cm2": {"Ba": 5.44, "Tb": 1.81}, "method": "Learned potentials made this structure. NEP89 quenched the two films, and PET-MAD relaxed them, and then, with every mass set to 25 u, melted the middle of the stack at 5000 K, held it at 3200 K for 4.5 ps, cooled it to 1400 K in 9 ps and then to 100 K, and relaxed it. r²SCAN in our DFT code at 500 eV (PAW, Γ point, dipole correction) then relaxed it for up to 12 steps, towards 0.12 eV/Å. Atoms tagged 0 stayed where the potentials put them, and those tagged 2 moved as one body. The undoped stacks' and crystalline oxides' values were calculated beforehand in our DFT code, with the same PAW files. A threshold shift is the vacuum step of a blank, which is the same stack with a layer of HfO₂, less this stack's. The learned potential is poor for open 4f shells, so it melted Y in place of Tb, and only the DFT relaxation tells the two apart. There Tb is trivalent, with its 4f electrons held in the core, so their levels are left out of the gap.", "check_against_measurements": "This method missed its check: for six elements, differences between mean shifts were 0.32 V off, where 0.25 was allowed and predicting no change gives 0.44. That supports a large change's direction, and not its size. The other quantities are unchecked. No measured shift was compared for Ba. No measured shift was compared for Tb.", "limits": "There is no silicon channel, gate metal or fixed charge, and the layer was put at the interface by hand. The potentials have no explicit long-range electrostatics. PET-MAD's energies favour large dipoles more than r²SCAN's do, so it probably exaggerates differences between layers. The slab's free faces can set its gap. The melt's height is fixed by an assumed volume for each oxide, which the added thickness mostly repeats.", "note": "This is one small glass. Its step scatters from glass to glass by 0.6 to 1.2 V, depending on the layer, so only the mean of many is a prediction. A state's shares are as our DFT code divides it among the atoms, and another division would give other shares.", "caution": "Some of these results are doubtful; see the notes after them.", "zero_of_the_shifts": "The blank only adds HfO₂ to HfO₂, which should shift nothing, yet its vacuum step lies 0.26 ± 0.05 V from that of the stack with no layer, for an unknown cause. So the zero of these shifts is unsure by about that much, and those from the blank were mostly more negative than the measured ones.", "threshold_shift_of_all_cells_V": {"mean": -1.059, "standard_error": 0.084, "cells": 127, "mean_from_the_stack_with_no_layer": -0.798}, "r2SCAN": {"vacuum_step_hafnia_less_silica_eV": -0.148, "slab_gap_eV": 4.162, "highest_filled_state_shares": {"Si": 0.05, "O": 0.95, "Hf": 0.0, "Tb": 0.0, "Ba": 0.01}, "lowest_empty_state_shares": {"Si": 0.06, "O": 0.62, "Hf": 0.12, "Tb": 0.02, "Ba": 0.19}, "threshold_shift_V": -1.392, "largest_force_left_eV_per_angstrom": 0.114, "dopants": {"Ba": {"effective_coordination_number": 5.86, "oxygen_bond_angstrom": 2.723, "share_of_its_oxygens_on_Si": 0.64, "share_of_its_oxygens_on_Hf": 0.58}, "Tb": {"effective_coordination_number": 5.53, "oxygen_bond_angstrom": 2.321, "share_of_its_oxygens_on_Si": 0.27, "share_of_its_oxygens_on_Hf": 0.91}}, "Si_O_Si_bridges": 40, "oxygens_on_one_Si": 16, "O_O_bonds": 0}, "structure_from_the_learned_potentials": {"cell_angstrom": [10.5, 10.5, 30.0], "elements": "Si O Si O O O O Si Si Si O Si Si O O O O O Si O O O Si Si O O Si O O Si Si O Si O O O O O Si O O Si O O O O O Si Si O O O O Si Si O O O O O O Si Si O O O O Si O Si O O O Hf Hf O Hf Hf O Hf Hf O O O O O O O O O Hf Hf Hf O O O O O O O Hf Hf Hf Hf O O O O Hf O O O Hf O O Hf O O O O O Hf O O O O O Hf O O O O Hf O Hf Hf Hf Hf O O O O O Hf O O Tb Ba O Ba O O O Ba Ba Tb O O Ba Ba O", "tags": "11111001000011011001110101010110000100111000010100101100000111001011101122211121121121111122211112121112121211111212221211212212111211111211122111111111111111111", "positions_angstrom": [[6.676, 6.703, 9.89], [6.934, 7.747, 17.433], [9.743, 2.606, 12.802], [4.699, 9.522, 10.446], [7.07, 0.338, 9.578], [4.228, 0.771, 6.07], [3.615, 0.023, 8.425], [0.181, 5.209, 9.721], [8.544, 1.323, 6.186], [1.654, 8.799, 6.69], [7.317, 7.693, 6.167], [6.32, 3.353, 6.222], [8.226, 4.032, 16.53], [7.154, 3.016, 10.066], [10.498, 6.438, 8.611], [3.132, 5.624, 10.774], [7.226, 5.508, 10.889], [3.289, 8.769, 6.521], [4.272, 9.977, 7.04], [7.161, 8.018, 10.739], [9.127, 1.494, 13.742], [8.785, 3.95, 18.089], [1.027, 1.058, 5.901], [5.765, 2.811, 9.284], [3.034, 5.487, 8.087], [6.512, 10.379, 12.001], [7.544, 6.204, 6.81], [9.283, 4.37, 9.652], [8.376, 9.32, 8.05], [6.772, 8.738, 12.191], [8.083, 4.139, 10.678], [3.107, 3.1, 7.196], [0.102, 6.146, 7.032], [7.594, 2.522, 5.637], [7.888, 10.376, 5.77], [7.68, 5.576, 16.481], [9.104, 5.886, 6.503], [1.35, 9.315, 8.232], [0.384, 0.395, 11.073], [9.695, 0.015, 10.04], [8.615, 3.648, 12.149], [2.081, 4.222, 7.731], [1.308, 1.248, 7.507], [0.946, 4.78, 6.724], [2.177, 1.953, 5.123], [0.076, 1.922, 11.563], [8.712, 1.345, 7.83], [5.748, 0.172, 10.51], [7.343, 9.203, 6.77], [6.665, 4.953, 6.23], [5.323, 8.073, 12.638], [1.139, 9.95, 5.643], [5.045, 1.654, 10.202], [3.985, 5.497, 9.448], [8.544, 0.18, 8.954], [5.803, 9.532, 7.162], [6.145, 2.661, 7.701], [0.892, 7.412, 6.382], [7.179, 6.339, 8.389], [7.028, 2.964, 16.237], [1.277, 4.028, 9.17], [5.195, 7.263, 14.059], [2.012, 0.276, 8.618], [4.918, 3.121, 5.385], [0.453, 5.719, 11.191], [10.025, 1.533, 5.541], [1.74, 0.667, 10.146], [2.96, 5.662, 15.048], [4.782, 4.074, 9.469], [3.613, 2.255, 5.896], [5.071, 6.714, 9.6], [7.845, 8.58, 13.394], [2.032, 9.647, 23.028], [9.038, 7.976, 24.158], [0.299, 5.539, 22.55], [0.383, 6.3, 20.611], [8.924, 2.598, 21.948], [0.17, 0.275, 19.776], [9.047, 4.55, 23.055], [5.982, 2.36, 18.037], [5.479, 7.831, 20.428], [7.289, 6.731, 24.286], [7.92, 9.639, 16.109], [7.294, 1.217, 21.83], [5.536, 1.583, 23.732], [5.271, 9.589, 18.695], [7.308, 6.22, 20.552], [9.464, 3.972, 15.491], [9.592, 7.466, 15.558], [5.233, 6.785, 18.791], [3.779, 0.248, 23.565], [7.28, 0.247, 23.577], [5.535, 7.984, 24.152], [3.771, 8.942, 20.655], [3.819, 3.646, 21.511], [0.383, 1.458, 18.009], [2.169, 10.485, 19.134], [3.79, 9.17, 24.868], [0.998, 4.307, 17.435], [9.039, 1.58, 23.748], [9.208, 7.742, 20.342], [2.232, 0.864, 17.187], [4.046, 0.335, 19.791], [3.799, 5.542, 22.548], [2.055, 7.315, 18.416], [2.038, 1.584, 23.73], [3.66, 6.312, 20.701], [2.027, 7.077, 22.351], [0.046, 3.224, 19.043], [3.682, 1.065, 21.686], [9.371, 9.503, 18.885], [9.357, 1.897, 20.014], [2.034, 2.702, 21.889], [5.549, 4.556, 23.045], [2.461, 9.601, 16.453], [0.278, 0.246, 23.575], [5.529, 7.076, 22.346], [3.788, 6.729, 24.289], [6.023, 4.259, 18.497], [0.284, 9.166, 24.877], [3.667, 6.081, 16.419], [7.473, 9.604, 18.193], [7.278, 9.168, 24.877], [1.324, 5.905, 15.152], [2.048, 4.554, 23.047], [0.289, 6.725, 24.295], [7.294, 3.688, 21.466], [7.304, 5.54, 22.548], [0.181, 3.69, 21.34], [5.258, 8.34, 15.282], [0.401, 3.581, 13.411], [5.537, 9.648, 23.016], [7.602, 7.653, 15.559], [7.312, 8.722, 20.16], [0.981, 3.651, 15.417], [7.146, 5.929, 18.488], [5.614, 2.635, 21.933], [2.034, 7.979, 24.157], [6.515, 6.376, 14.257], [1.474, 1.749, 15.553], [0.46, 1.031, 21.713], [9.041, 7.072, 22.35], [9.032, 9.643, 23.031], [2.049, 7.702, 20.407], [3.712, 6.55, 13.866], [5.377, 1.911, 19.95], [4.078, 8.109, 17.199], [9.529, 6.039, 13.268], [7.34, 1.023, 18.058], [10.462, 9.929, 14.729], [1.89, 2.679, 19.808], [9.142, 6.734, 18.626], [4.088, 1.56, 17.667], [2.87, 8.147, 11.298], [2.497, 3.501, 11.794], [0.341, 6.532, 17.2], [0.722, 9.825, 12.186], [2.919, 4.078, 14.675], [6.874, 0.835, 14.62], [3.471, 4.669, 18.784], [0.416, 8.906, 20.698]]}, "structure_after_r2SCAN": {"cell_angstrom": [10.5, 10.5, 30.0], "elements": "Si O Si O O O O Si Si Si O Si Si O O O O O Si O O O Si Si O O Si O O Si Si O Si O O O O O Si O O Si O O O O O Si Si O O O O Si Si O O O O O O Si Si O O O O Si O Si O O O Hf Hf O Hf Hf O Hf Hf O O O O O O O O O Hf Hf Hf O O O O O O O Hf Hf Hf Hf O O O O Hf O O O Hf O O Hf O O O O O Hf O O O O O Hf O O O O Hf O Hf Hf Hf Hf O O O O O Hf O O Tb Ba O Ba O O O Ba Ba Tb O O Ba Ba O", "tags": "11111001000011011001110101010110000100111000010100101100000111001011101122211121121121111122211112121112121211111212221211212212111211111211122111111111111111111", "positions_angstrom": [[6.66, 6.713, 9.886], [6.437, 7.913, 17.352], [9.64, 2.608, 12.789], [4.763, 9.448, 10.313], [7.095, 0.35, 9.608], [4.228, 0.771, 6.07], [3.615, 0.023, 8.425], [0.142, 5.176, 9.7], [8.544, 1.323, 6.186], [1.654, 8.799, 6.69], [7.317, 7.693, 6.167], [6.32, 3.353, 6.222], [7.934, 4.22, 16.519], [7.088, 3.034, 10.048], [10.498, 6.438, 8.611], [3.073, 5.69, 10.748], [7.242, 5.525, 10.869], [3.289, 8.769, 6.521], [4.272, 9.977, 7.04], [7.104, 8.021, 10.761], [8.982, 1.51, 13.711], [8.517, 4.135, 18.062], [1.027, 1.058, 5.901], [5.71, 2.808, 9.272], [3.034, 5.487, 8.087], [6.371, 10.398, 12.006], [7.544, 6.204, 6.81], [9.245, 4.339, 9.569], [8.376, 9.32, 8.05], [6.591, 8.75, 12.174], [8.056, 4.137, 10.618], [3.107, 3.1, 7.196], [0.102, 6.146, 7.032], [7.594, 2.522, 5.637], [7.888, 10.376, 5.77], [7.387, 5.761, 16.502], [9.104, 5.886, 6.503], [1.35, 9.315, 8.232], [0.373, 0.41, 11.083], [9.702, 0.034, 10.029], [8.544, 3.63, 12.084], [2.081, 4.222, 7.731], [1.308, 1.248, 7.507], [0.946, 4.78, 6.724], [2.177, 1.953, 5.123], [0.071, 1.925, 11.61], [8.712, 1.345, 7.83], [5.732, 0.16, 10.466], [7.343, 9.203, 6.77], [6.665, 4.953, 6.23], [5.131, 8.079, 12.561], [1.139, 9.95, 5.643], [5.01, 1.621, 10.147], [3.957, 5.495, 9.456], [8.544, 0.18, 8.954], [5.803, 9.532, 7.162], [6.145, 2.661, 7.701], [0.892, 7.412, 6.382], [7.179, 6.339, 8.389], [6.738, 3.167, 16.213], [1.264, 4.022, 9.158], [4.917, 7.331, 14.014], [2.012, 0.276, 8.618], [4.918, 3.121, 5.385], [0.368, 5.63, 11.194], [10.025, 1.533, 5.541], [1.735, 0.647, 10.151], [2.699, 5.768, 15.047], [4.71, 4.051, 9.485], [3.613, 2.255, 5.896], [5.065, 6.684, 9.586], [7.628, 8.566, 13.402], [1.639, 9.786, 23.001], [8.645, 8.114, 24.132], [-0.094, 5.678, 22.523], [-0.012, 6.444, 20.558], [8.538, 2.735, 21.923], [-0.195, 0.429, 19.761], [8.655, 4.688, 23.029], [5.589, 2.517, 17.988], [5.073, 7.999, 20.431], [6.896, 6.869, 24.259], [7.69, 9.693, 16.087], [6.905, 1.355, 21.804], [5.144, 1.722, 23.706], [4.895, 9.739, 18.71], [6.915, 6.351, 20.529], [9.183, 4.177, 15.476], [9.302, 7.516, 15.528], [4.834, 6.933, 18.807], [3.386, 0.386, 23.538], [6.888, 0.386, 23.55], [5.143, 8.123, 24.125], [3.369, 9.107, 20.661], [3.43, 3.792, 21.481], [0.017, 1.59, 17.99], [1.796, 10.586, 19.093], [3.398, 9.308, 24.842], [0.711, 4.403, 17.448], [8.646, 1.718, 23.722], [8.828, 7.922, 20.338], [1.882, 0.982, 17.179], [3.65, 0.488, 19.779], [3.406, 5.681, 22.522], [1.693, 7.43, 18.379], [1.645, 1.722, 23.704], [3.259, 6.459, 20.68], [1.634, 7.215, 22.325], [-0.294, 3.343, 19.039], [3.322, 1.219, 21.662], [8.952, 9.709, 18.92], [8.97, 2.046, 19.978], [1.649, 2.841, 21.884], [5.156, 4.695, 23.018], [2.154, 9.745, 16.406], [-0.115, 0.384, 23.549], [5.136, 7.214, 22.319], [3.396, 6.867, 24.262], [5.692, 4.418, 18.441], [-0.109, 9.304, 24.85], [3.432, 6.2, 16.395], [7.09, 9.712, 18.148], [6.885, 9.307, 24.85], [1.068, 6.012, 15.146], [1.655, 4.692, 23.02], [-0.104, 6.863, 24.268], [6.904, 3.824, 21.442], [6.911, 5.678, 22.521], [-0.188, 3.835, 21.311], [4.94, 8.473, 15.171], [0.202, 3.648, 13.439], [5.145, 9.787, 22.99], [7.314, 7.736, 15.53], [6.913, 8.853, 20.137], [0.706, 3.769, 15.443], [6.73, 6.126, 18.482], [5.224, 2.777, 21.912], [1.642, 8.118, 24.13], [6.209, 6.421, 14.265], [1.144, 1.864, 15.543], [0.053, 1.181, 21.696], [8.649, 7.211, 22.324], [8.639, 9.782, 23.004], [1.669, 7.84, 20.37], [3.43, 6.619, 13.815], [5.029, 2.06, 19.896], [3.797, 8.246, 17.158], [9.293, 6.077, 13.249], [6.858, 1.096, 17.803], [10.27, 9.925, 14.719], [1.534, 2.734, 19.806], [8.714, 6.985, 18.59], [3.703, 1.739, 17.632], [2.807, 8.215, 11.196], [2.347, 3.688, 11.944], [-0.048, 6.59, 17.23], [0.682, 9.821, 12.185], [2.67, 4.17, 14.72], [6.71, 0.989, 14.693], [3.12, 4.818, 18.786], [0.047, 9.055, 20.68]]}, "notes_on_the_results": {"known_limit": "Where our DFT code holds a lanthanide's 4f shell in the core, it uses pslibrary's PAW files with an added f projector. That projector was set by agreement with VASP, so a repeat in VASP isn't wholly independent. "}, "run_times": ["melt and quench of 2 cells with the learned potential PET-MAD, 64 runs (161 atoms): 2,252 to 5,806 s each on 4 vCPUs (AMD EPYC, Intel Xeon).", "r²SCAN relaxation in our DFT code, 127 runs (161 atoms): 147 to 1,047 s each on 16 vCPUs (AMD EPYC, Intel Xeon).", "HSE06 single point in our DFT code, 4 runs (161 atoms): 501 to 868 s each on 16 vCPUs (AMD EPYC, Intel Xeon)."]}